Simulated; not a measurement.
{"formula": "C8H12ClN3O3S", "space_group": "P2_1", "property": "orbital make-up of the electronic states", "method": {"name": "r²SCAN+rVV10, with Löwdin's projections of the states", "program": "our DFT code", "known_error": "In our tests on 61 crystals, our DFT code and VASP agreed within 0.05 eV on a centre and 1 point on a share nine times in ten, but another choice of orbitals often changes a share by 10 to 60% of itself, and typically moves a centre by 0.1 eV, or by 0.3 for an early metal's d and 0.7 for a metal's p."}, "notes": ["Our DFT code projects the states on free atoms' orbitals, made orthogonal by Löwdin's method, and our own script averages over energy, so counts and shares are approximate.", "A shell's centre is the mean energy of the middle 80% of its filled states, over all its element's atoms, and its marks are the means around their 10% and 90% points. Its count includes its share of the bonds, so a formally empty shell has one too.", "Energies are from the valence-band top, and states are counted down to −12 eV. A shell may have gaps between its marks, so its centre is a mean and needn't be a level. Weight in a distant band can pull a mark far out, and the centre too.", "The shares of the highest filled and the lowest empty state are means over any states that are degenerate with them. Those within 0.3 eV can differ, since a flatter band nearby can outweigh that state.", "The rest of the states lies in shells that aren't named, such as most elements' outer s, or in no orbital, as between the atoms.", "The remaining notes are on the crystal's structure and ground state.", "In a crystal of molecules, the gap in r²SCAN+rVV10 was typically 35 to 45% narrower than by G₀W₀ in our tests."], "caution": "Some of these results are doubtful; see the notes after them.", "structure": {"cell": {"a": 5.75, "b": 16.304, "c": 6.215, "beta": 114.63}, "sites": [["C", "2a", 0.0018, 0, 0.0404], ["C", "2a", 0.0436, 0.098, 0.7761], ["C", "2a", 0.1053, 0.5433, 0.1756], ["C", "2a", 0.1254, 0.2515, 0.3178], ["C", "2a", 0.3922, 0.237, 0.5099], ["C", "2a", 0.4062, 0.0706, 0.1437], ["C", "2a", 0.3857, 0.2588, 0.9132], ["C", "2a", 0.4471, 0.1714, 0.8702], ["H", "2a", 0.0259, 0.6334, 0.3859], ["H", "2a", 0.0501, 0.4213, 0.7303], ["H", "2a", 0.0781, 0.1996, 0.1938], ["H", "2a", 0.1237, 0.8119, 0.604], ["H", "2a", 0.126, 0.3074, 0.2204], ["H", "2a", 0.1797, 0.2667, 0.8548], ["H", "2a", 0.3002, 0.5324, 0.2996], ["H", "2a", 0.3109, 0.4335, 1.0091], ["H", "2a", 0.3222, 0.9884, 0.3526], ["H", "2a", 0.3539, 0.6564, 0.0174], ["H", "2a", 0.5099, 0.7764, 0.9025], ["H", "2a", 0.5328, 0.232, 0.4345], ["O", "2a", 0.0595, 0.7556, 0.5884], ["O", "2a", 0.3937, 0.1617, 0.6286], ["O", "2a", 0.373, 0.5815, 0.7171], ["N", "2a", 0.1245, 0.4443, 0.8974], ["N", "2a", 0.2468, 0.0172, 0.1902], ["N", "2a", 0.2918, 0.1111, 0.928], ["S", "2a", 0.4972, 0.818, 0.2653], ["Cl", "2a", 0.3188, 0.9229, 0.6638]], "relaxed_in": "r²SCAN+rVV10", "starting_structure": "a measured one from the Crystallography Open Database"}, "values": {"filled_shells": {"C 2p": {"electrons_per_atom": 2.5, "centre_eV": -5.9, "lower_mark_eV": -9.6, "upper_mark_eV": -2.3}, "H 1s": {"electrons_per_atom": 0.6, "centre_eV": -6.31, "lower_mark_eV": -10.0, "upper_mark_eV": -2.4}, "O 2p": {"electrons_per_atom": 4.6, "centre_eV": -3.75, "lower_mark_eV": -8.1, "upper_mark_eV": -1.0}, "N 2p": {"electrons_per_atom": 3.4, "centre_eV": -6.04, "lower_mark_eV": -10.1, "upper_mark_eV": -1.4}, "S 3p": {"electrons_per_atom": 4.0, "centre_eV": -2.01, "lower_mark_eV": -6.1, "upper_mark_eV": -0.1}, "Cl 3p": {"electrons_per_atom": 5.7, "centre_eV": -1.26, "lower_mark_eV": -2.0, "upper_mark_eV": -1.0}}, "shares_within_0.3_eV_of_the_valence_band_top_percent": {"S 3p": 73, "C 2p": 8, "O 2p": 6, "H 1s": 6, "N 2p": 2, "Cl 3p": 2, "the rest": 2}, "shares_within_0.3_eV_of_the_conduction_band_bottom_percent": {"C 2p": 66, "N 2p": 28, "O 2p": 1, "S 3p": 1, "the rest": 5}, "shares_of_the_highest_filled_state_percent": {"S 3p": 65, "C 2p": 11, "O 2p": 10, "H 1s": 7, "N 2p": 4, "Cl 3p": 2, "the rest": 2}, "shares_of_the_lowest_empty_state_percent": {"C 2p": 66, "N 2p": 27, "O 2p": 1, "the rest": 6}}, "ground_state": {"method": "r²SCAN+rVV10", "program": "our DFT code", "energy_above_hull_meV_per_atom": 207, "magnetic_order": "none"}, "notes_on_the_results": {"notes": ["What a shell has below the lowest energy that is counted, as in the 2s bands of N, O and F, is left out, so its count can be short. That limit may run through a band here, so the marks and centres of N 2p may depend on it.", "The remaining notes are on the crystal's structure and ground state.", "Its volume ends 7% smaller than in the measured structure from which it began. The calculation leaves out thermal and zero-point expansion."]}, "run_times": {"this_property": ["Our DFT code, r²SCAN+rVV10 single point with density of states (56 atoms, 75 k-points, 440-point k-mesh for the density of states): 3.0 min on 16 vCPUs (AMD EPYC)."]}}